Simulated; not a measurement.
{"formula": "Si2ON2", "space_group": "Cmc2_1", "property": "relaxed structure and ground state", "method": {"name": "rVV10", "program": "VASP 6.6.1", "in_general": "The crystal is relaxed with density functional theory in VASP, a plane-wave PAW code, using rVV10, a nonlocal van der Waals functional, with spin. DFT starts from a learned potential's guess (PET-MAD or PET-OMat) where that lies near the starting structure, and from the starting structure too where the guess goes far. A few collinear magnetic orders are tried wherever a moment survives, and the relaxation keeps the starting symmetry unless such an order lowers it. All this is at 0 K, for perfectly ordered crystals, without zero-point energy, spin–orbit coupling or a Hubbard U. VASP gives the energies, forces and stresses, and our own optimiser moves the atoms and the cell, with the stress corrected for the finite cutoff."}, "values": {"volume_Å3_per_atom": 12.12, "density_g_per_cm3": 2.75, "formation_energy_eV_per_atom": -1.652, "band_gap_eV": 4.69, "least_direct_gap_eV": 4.69, "magnetic_order": "none"}, "structure": {"cell": {"a": 8.951, "b": 5.529, "c": 4.897}, "sites": [["Si", "8b", 0.1762, 0.1524, 0], ["O", "4a", 0, 0.22, 0.0564], ["N", "8b", 0.2161, 0.1243, 0.6547]], "relaxed_in": "rVV10", "starting_structure": "a measured one from the Crystallography Open Database", "before_relaxation": {"space_group": "Cmc2_1", "cell": {"a": 8.872, "b": 5.492, "c": 4.849}, "sites": [["Si", "8b", 0.1768, 0.1511, 0], ["O", "4a", 0, 0.2127, 0.0515], ["N", "8b", 0.219, 0.1229, 0.6548]]}}, "measured": ["Measured at an unlisted temperature: a = 8.872 Å, b = 5.492 Å and c = 4.849 Å (Sjöberg et al., Acta Crystallographica C, 1991; COD 2000185). The relaxed volume is 2.6% larger. In the measured cell, the relaxed fractional coordinates put every atom within 0.05 Å of its measured place."], "notes_on_the_results": {"notes": ["Relaxed Si₂ON₂: space group Cmc2_1, 10 atoms in the primitive cell, 12.12 Å³ per atom, 2.75 g/cm³", "Neighbours: Si has 1 O at 1.64 Å and 3 N at 1.74 Å [SiON₃ tetrahedron]. O has 2 Si at 1.64 Å (147° apart). N has 3 Si at 1.74 Å. The shortest Si–Si distance is 2.97 Å.", "Formation energy: −1.652 eV per atom, from Si (space group Fd-3m), O₂ molecules and N₂ molecules.", "Magnetism: no moments survive from a start with parallel spins.", "Band gap (rVV10): 4.69 eV, direct, at Γ."]}, "run_times": {"this_calculation": ["VASP, rVV10 single point, 2 runs (10 atoms): 58 s (48 k-points, spin-polarised, light settings) and 73 s (180 k-points) on 16 vCPUs (AMD EPYC).", "The learned potential PET-OMat, finite-difference Hessian to precondition DFT's relaxation (10 atoms): 13 s on 4 vCPUs (AMD EPYC).", "VASP, rVV10 relaxation (10 atoms, 48 k-points, 3 steps): 80 s on 16 vCPUs (AMD EPYC).", "VASP, rVV10 single point with band energies (10 atoms, 72 k-points, bands at 104 k-points): 63 s on 16 vCPUs (AMD EPYC).", "Together these used 74 vCPU-minutes."]}}